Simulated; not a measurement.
{"formula": "BaB2O4", "space_group": "Pbcn", "property": "orbital make-up of the electronic states", "method": {"name": "r²SCAN, with Löwdin's projections of the states", "program": "our DFT code", "known_error": "In our tests on 61 crystals, our DFT code and VASP agreed within 0.05 eV on a centre and 1 point on a share nine times in ten, but another choice of orbitals often changes a share by 10 to 60% of itself, and typically moves a centre by 0.1 eV, or by 0.3 for an early metal's d and 0.7 for a metal's p."}, "notes": ["Our DFT code projects the states on free atoms' orbitals, made orthogonal by Löwdin's method, and our own script averages over energy, so counts and shares are approximate.", "A shell's centre is the mean energy of the middle 80% of its filled states, over all its element's atoms, and its marks are the means around their 10% and 90% points. Its count includes its share of the bonds, so a formally empty shell has one too.", "What a shell has below the lowest energy that is counted, as in the 2s bands of N, O and F, is left out, so its count can be short.", "Energies are from the valence-band top, and states are counted down to −12 eV, or −17 for Ba 5p. A shell may have gaps between its marks, so its centre is a mean and needn't be a level. Weight in a distant band can pull a mark far out, and the centre too.", "The shares of the highest filled and the lowest empty state are means over any states that are degenerate with them. Those within 0.3 eV can differ, since a flatter band nearby can outweigh that state.", "The empty d shell of Ba is projected on for the shares, and not for the counts.", "The d shell of Ba is wide enough to take in part of the neighbours' states, so its weight in the filled states can be too high.", "These states are calculated without spin–orbit coupling, which would split Ba 5p.", "The remaining notes are on the crystal's structure and ground state.", "The gap in r²SCAN is typically 20 to 30% too narrow, by our tests."], "caution": "Some of these results are doubtful; see the notes after them.", "structure": {"cell": {"a": 12.502, "b": 4.415, "c": 7.155}, "sites": [["Ba", "4c", 0, 0.24, 0.25], ["B", "8d", 0.1964, 0.3296, 0.6181], ["O", "8d", 0.0962, 0.2404, 0.5898], ["O", "8d", 0.2143, 0.3559, 0.1369]], "relaxed_in": "r²SCAN", "starting_structure": "a guess, made by putting other elements into another crystal's structure, and relaxing or resizing it with learned potentials"}, "values": {"filled_shells": {"Ba 5p": {"electrons_per_atom": 5.9, "centre_eV": -9.82, "lower_mark_eV": -10.0, "upper_mark_eV": -8.3}, "B 2p": {"electrons_per_atom": 1.1, "centre_eV": -4.62, "lower_mark_eV": -7.9, "upper_mark_eV": -1.9}, "O 2p": {"electrons_per_atom": 5.0, "centre_eV": -2.6, "lower_mark_eV": -7.2, "upper_mark_eV": -0.3}}, "shares_within_0.3_eV_of_the_valence_band_top_percent": {"O 2p": 93, "Ba 5d": 2, "B 2p": 1, "the rest": 4}, "shares_within_0.3_eV_of_the_conduction_band_bottom_percent": {"Ba 5d": 9, "B 2p": 2, "O 2p": 2, "the rest": 87}, "shares_of_the_highest_filled_state_percent": {"O 2p": 96, "B 2p": 1, "the rest": 3}, "shares_of_the_lowest_empty_state_percent": {"Ba 5d": 8, "B 2p": 2, "the rest": 89}}, "ground_state": {"method": "r²SCAN", "program": "our DFT code", "energy_above_hull_meV_per_atom": 18, "magnetic_order": "none"}, "notes_on_the_results": {"notes": ["The highest energy at which Ba 5p holds most of the states is −9.54 eV, and the next band begins 0.65 eV above that.", "The rest of the states lies in shells that aren't named, such as most elements' outer s, or in no orbital, as between the atoms. At the conduction-band bottom it is so large that the named shells are a poor description. Most metals' empty p shells aren't projected on, so their neighbours' counts and shares take in part of that weight.", "The remaining notes are on the crystal's structure and ground state.", "The crystal lies 18 meV per atom above another structure of this formula, one from our own calculations in space group P2_1/c.", "Another structure of this formula, a measured one (COD 2015570) in space group R3c, lies 9 meV per atom below the crystal."]}, "run_times": {"this_property": ["Our DFT code, r²SCAN single point with density of states, 2 runs (28 atoms, 72 k-points, 520-point k-mesh for the density of states): 33 to 37 s each on 16 vCPUs (AMD EPYC).", "Of these, the runs added for the analysis of the shells (methods run: r²SCAN) used 8.8 vCPU-minutes.", "Of these, the runs added for the analysis of the band edges (methods run: r²SCAN) used 9.9 vCPU-minutes.", "A calculation may also rest on runs that weren't added for it."]}}